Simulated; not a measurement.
{"formula": "CrP2O7", "space_group": "P2_1/c", "property": "effective masses", "method": {"name": "r²SCAN+U without spin–orbit coupling or phonons, as the bare bands' conductivity masses, averaged over each edge's carriers at 300 K", "program": "The DFT code and BoltzTraP2 26.3.1"}, "notes": ["A carrier's mass is the harmonic mean over directions.", "The distance to the next band is the least at one k-point, among the states within 0.1 eV of the edge.", "A density-of-states mass is that of one band with both spins which would hold as many carriers.", "The moments are held in their order, which a real crystal may have lost at 300 K. Another order, even of nearly the same energy, can halve or double a heavy mass.", "These masses can depend strongly on the U, and with the same U two codes differed by a quarter in one of our tests. Real carriers in such a crystal may hop as small polarons, which are left out.", "Coordinates of k are in the reciprocal axes of the conventional cell.", "The remaining notes are on the crystal's structure and ground state.", "r²SCAN+U can choose the wrong magnetic order, or give one to a crystal that really has none."], "caution": "Some of these results are doubtful; see the notes after them.", "values": {"electron_mass_mₑ": 6.8, "electron_masses_by_direction_mₑ": {"at 15° from [101]": 3.2, "along b": 11, "along [10−1]": 29}, "electron_density_of_states_mass_mₑ": 5.7, "effective_density_of_conduction_states_at_300_K_per_cm3": 3.4e+20, "conduction_bottom_at": "near k = (0.19, 0, −0.34)", "distance_to_the_next_conduction_band_of_its_spin_eV": 0.0, "distance_to_the_conduction_bottom_of_the_other_spin_eV": 1.95, "hole_mass_mₑ": 7.3, "hole_masses_by_direction_mₑ": {"at 5° from the normal to the bc plane": 6.1, "at 5° from c": 6.7, "along b": 10}, "hole_density_of_states_mass_mₑ": 6.3, "effective_density_of_valence_states_at_300_K_per_cm3": 4e+20, "valence_top_at": "Γ", "distance_to_the_next_valence_band_of_its_spin_eV": 0.0, "distance_to_the_valence_top_of_the_other_spin_eV": 0.44}, "structure": {"cell": {"a": 7.091, "b": 7.97, "c": 9.205, "beta": 110.29}, "sites": [["Cr", "4e", 0.2242, 0.0078, 0.2529], ["P", "4e", 0.1756, 0.7005, 0.4484], ["P", "4e", 0.4234, 0.2375, 0.5564], ["O", "4e", 0.0389, 0.5791, 0.3295], ["O", "4e", 0.1402, 0.6182, 0.8991], ["O", "4e", 0.1687, 0.676, 0.6103], ["O", "4e", 0.2908, 0.1464, 0.1054], ["O", "4e", 0.3091, 0.1845, 0.3894], ["O", "4e", 0.3936, 0.6498, 0.4504], ["O", "4e", 0.4907, 0.5884, 0.8382]], "relaxed_in": "r²SCAN+U (U = 1 eV on Cr)", "starting_structure": "a calculated one from the Materials Project"}, "ground_state": {"method": "r²SCAN+U", "program": "dft", "energy_above_hull_meV_per_atom": 23, "magnetic_order": "ferromagnetic"}, "notes_on_the_results": {"notes": ["The conduction band comes within 0.02 eV of its bottom at Γ too.", "The gap of these bands, 0.67 eV, is well under HSE06's, 2.15, but HSE06 can overstate the gaps of such compounds, so either may be the nearer.", "The remaining notes are on the crystal's structure and ground state.", "In our tests on oxides of tetravalent or pentavalent Cr, so narrow a gap in r²SCAN with a U was typically a quarter of HSE06's. So it may be several times too narrow, though the only one that we could set against measurement was too wide."], "on_the_method": {"known_error": "We have no test on magnets or on bands as narrow as its electrons' and holes', whose masses depend strongly on the functional and the U, and whose real carriers often hop as small polarons."}}, "run_times": {"this_property": ["r²SCAN+U single point with band energies, 6 runs (40 atoms, 128 k-points, spin-polarised): from 42 s (bands at 1 k-point) to 3.2 min (bands at 243 k-points) on 16 vCPUs, summing to 12 min.", "BoltzTraP2, band interpolation and Boltzmann transport (40 atoms, 16 bands, 516 irreducible k-points): 10 s on 4 vCPUs (AMD EPYC).", "Together these used 3.2 vCPU-hours."]}}